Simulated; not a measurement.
{"fragment": "Sc(Me-amd)2", "formula": "ScC8H18N4", "abbreviations": {"Me-amd": "N,N'-dimethylacetamidinate, C4H9N2"}, "face": "ScSi(010)", "about": "Part of a network of reactions for the thermal atomic layer deposition of ScSi on itself. The slab was cut from the crystal at rev-vdW-DF2's lattice (a = 3.975, b = 9.870, c = 3.658 Å), and is 7.6 Å thick, with its lowest 50% of atoms held and Sc and Si outermost. In rev-vdW-DF2 it had the lowest surface energy of 26 endings of 9 low-index faces that aren't polar, each in its smallest cell, at chemical potentials midway between those of the film's equilibria with its two neighbouring solids. In rev-vdW-DF2's tests of this slab with Cl, CO and an adatom, a finer k-mesh than the energies' moved an energy of adsorption by up to 0.01 eV (0.6%), a wider cell (where the site was the same) by 0.007 eV (0.3%), and more held layers by 0.02 eV (1.1%), where the percentages are of those energies' mean size. Its low work function can bring the program's warning of density in the vacuum, but 7.5 Å more vacuum moved the energies of HN(CH₃)₂, CH₃ and Br by at most 0.001 eV (0.1% of their binding).", "method": "Plane-wave PAW DFT. rev-vdW-DF2 made the structures and vibrations, from starts that learned potentials proposed, and r²SCAN+rVV10, optB88-vdW and RPBE are single points on those structures. optB88-vdW is close kin to rev-vdW-DF2, so their agreement shows little, and RPBE has no dispersion, so it binds large fragments too weakly. A star marks what is adsorbed. Each fragment is alone in its cell on a clean face, where a film that grows is crowded and rough. Energies are electronic, with no zero-point energy unless they say so. The slab is Sc44Si44, with its lowest 44 atoms held, in a cell of 1.60 nm² by 25 Å, with a dipole correction. Its k-mesh is 2×2 shifted for structures and 2×2 shifted for energies, which are extrapolated from a Gaussian smearing of 0.2 eV. Each energy had a search for lower electronic states. rev-vdW-DF2's also tested for a magnet, and the other methods have spin only where it found one. Free molecules and solids were relaxed in rev-vdW-DF2 too, in cells and meshes of their own, and each method has one cutoff for them and the slab. Atoms count as bonded within 1.22 times the sum of their covalent radii plus 0.1 Å, and hollows of different stacking aren't told apart. Wavenumbers are with the slab held still, so by the reduced mass the stretch of a bond to one of its atoms is too low, by up to about half where that atom is much the lighter.", "search": "The learned potential PET-MAD relaxed 112 starts, which were made by docking it at random sites. It then tried 96 changes to the lowest. Another learned potential relaxed 144 more starts. DFT relaxed 4 of the proposed structures.", "known_errors": ["Against 9 binding energies of H, O and small molecules on Ru, Rh and Ir, derived from measurements, the mean absolute error was 0.33 eV (29% of the mean size) in rev-vdW-DF2, 0.49 (43%) in r²SCAN+rVV10, 0.33 (29%) in optB88-vdW and 0.29 (25%) in RPBE. In rev-vdW-DF2, all of them were too strong. RPBE's error is mostly that of NH₃ and two alkanes, which it binds too weakly or not at all. In rev-vdW-DF2, 7 differences between them of over 0.2 eV (0.61 on average) were 25% off, and 100% had the right sign. So rev-vdW-DF2 missed our pass mark (0.2 eV and 25%, with differences under 50% off and 85% right in sign). Trends between faces are barely tested. No measured case had a halogen, a precursor or a large ligand, or was on Mo or a compound.", "In all 26 whole reactions that were checked against tabulated enthalpies (of metal halides, carbonyls and RuO₄), all four methods put the way from the gaseous precursor to the film too far uphill, by a mean 1.6 to 1.9 eV a molecule (47% to 57% of the mean size). Their spread doesn't show this error, and how it's shared among the steps is unknown.", "A random 75 early fragments were searched again, about three times as hard and from another seed. In rev-vdW-DF2 that found a state over 0.1 eV lower (3% of a mean formation energy) in 6 of them, by at most 0.8 eV. The larger ones among them had had about 50 to 65 starts on PET-MAD, where later ones have 112."], "formation_energy_eV": {"reaction": "Sc(solid) + 8 CH4(g) + 4 NH3(g) → Sc(Me-amd)2* + 13 H2(g)", "rev-vdW-DF2": 3.09, "r²SCAN+rVV10": 4.13, "optB88-vdW": 2.63, "RPBE": 7.27, "range": "4.64 eV, 108% of their mean size (1.50 eV without RPBE)", "signs": "agree"}, "in_rev-vdW-DF2": {"bonded": "Sc to 4 Sc and 1 Si; N to 1 Sc (×4)", "bonds_to_the_slab_Å": {"Sc1–Si(s)": [2.55], "Sc1–Sc(s)": [3.25, 3.25, 3.26, 3.26], "N6–Sc(s)": [2.25], "N12–Sc(s)": [2.26], "N21–Sc(s)": [2.22], "N27–Sc(s)": [2.22]}, "own_bonds_Å": {"Sc1–N6": 2.26, "C2–N6": 1.46, "Sc1–C7": 2.4, "N6–C7": 1.37, "C7–C8": 1.5, "Sc1–N12": 2.26, "C7–N12": 1.37, "N12–C13": 1.46, "Sc1–N21": 2.26, "C17–N21": 1.46, "Sc1–C22": 2.35, "N21–C22": 1.38, "C22–C23": 1.5, "Sc1–N27": 2.26, "C22–N27": 1.38, "N27–C28": 1.46}, "bader_charge_e": -0.9, "bader_charges_e": {"Sc1": 1.47, "C2": 0.31, "N6": -1.24, "C7": 0.72, "C8": 0.03, "N12": -1.24, "C13": 0.31, "C17": 0.31, "N21": -1.23, "C22": 0.65, "C23": 0.03, "N27": -1.23, "C28": 0.31}, "work_function_eV": {"clean": 2.94, "with_it": 2.46}, "d_band_centre_of_the_bonded_atoms_when_clean_eV": 1.38, "largest_move_of_a_slab_atom_Å": 0.17, "wavenumbers_cm-1": "61 64 73 85 96 99 112 114 123 123 135 153 155 165 166 200 239 247 250 261 265 270 281 302 310 318 346 372 373 425 450 502 507 570 573 730 748 928 931 975 981 1023 1025 1073 1075 1079 1080 1100 1106 1128 1132 1141 1142 1307 1310 1319 1330 1347 1349 1396 1398 1400 1402 1406 1408 1411 1412 1433 1435 1436 1437 1449 1455 1456 1460 2824 2830 2831 2839 2842 2843 2888 2889 2893 2894 2945 2946 2952 2953 3013 3013 3055 3057", "poses_and_their_eV_above_it_on_the_structures_mesh": [["Sc to 4 Sc and 1 Si; N to 1 Sc (×4)", 0.0], ["Sc to 4 Sc and 1 Si; N to 1 Sc (×4)", 0.25], ["Sc to 4 Sc and 1 Si; N to 1 Sc (×4); C to 2 Sc", 0.36]], "structure_Å": "Sc1 0.00 0.00 1.98; C2 -0.76 -3.07 3.01; H3 -1.23 -2.55 3.87; H4 -0.32 -4.02 3.37; H5 -1.59 -3.33 2.32; N6 0.19 -2.23 2.29; C7 1.28 -1.76 3.00; C8 1.70 -2.35 4.31; H9 0.85 -2.68 4.91; H10 2.34 -3.24 4.11; H11 2.29 -1.64 4.90; N12 2.06 -0.88 2.29; C13 3.16 -0.22 3.01; H14 2.80 0.38 3.87; H15 3.65 0.49 2.33; H16 3.92 -0.93 3.37; C17 -3.12 0.18 3.01; H18 -2.73 -0.44 3.85; H19 -3.64 -0.52 2.32; H20 -3.89 0.87 3.41; N21 -2.07 0.87 2.28; C22 -1.24 1.71 3.01; C23 -1.66 2.30 4.32; H24 -2.30 3.19 4.13; H25 -0.81 2.62 4.92; H26 -2.25 1.59 4.92; N27 -0.19 2.23 2.28; C28 0.80 3.03 3.01; H29 0.38 3.96 3.41; H30 1.62 3.30 2.32; H31 1.26 2.46 3.84; Si(s) 0.00 0.00 -0.57; Sc(s) 0.29 2.67 0.15; Sc(s) 2.63 -0.55 0.14; Sc(s) -2.63 0.55 0.15; Sc(s) -0.29 -2.67 0.14"}, "run_times": ["a search for a fragment's poses with the learned potential PET-MAD (119 atoms): 1,227 s on 16 vCPUs (Intel Xeon).", "relaxations with a learned potential, and not DFT (119 atoms): 41 s on one shared H100.", "rev-vdW-DF2 relaxation of a slab, 5 runs (88 to 119 atoms): 95 to 1,309 s each on 16 vCPUs (AMD EPYC, Intel Xeon).", "rev-vdW-DF2 single point on a slab, with a search for lower electronic states, 3 runs (88 to 119 atoms): 84 to 279 s each on 16 vCPUs (AMD EPYC, Intel Xeon).", "r²SCAN+rVV10 single point on a slab, with a search for lower electronic states, 2 runs (88 to 119 atoms): 126 to 140 s each on 16 vCPUs (AMD EPYC).", "optB88-vdW single point on a slab, with a search for lower electronic states, 2 runs (88 to 119 atoms): 48 to 94 s each on 16 vCPUs (Intel Xeon).", "RPBE single point on a slab, with a search for lower electronic states, 2 runs (88 to 119 atoms): 42 to 64 s each on 16 vCPUs (AMD EPYC, Intel Xeon).", "rev-vdW-DF2 force constants of an adsorbate by finite differences in the DFT code, 6 runs (119 atoms): 652 to 2,284 s each on 16 vCPUs (AMD EPYC, Intel Xeon)."]}